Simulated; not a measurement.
{"formula": "FeNiIrGa", "space_group": "F-43m", "property": "band gap", "method": {"name": "HSE06, without phonons or spin–orbit coupling", "program": "dft", "known_error": "In our tests HSE06 closed several narrow gaps, of up to 0.3 eV, and an optical one of 0.75 eV. A zero can also be false where the real crystal has a lower symmetry."}, "notes": ["The remaining notes are on the crystal's structure and ground state.", "r²SCAN puts the magnetic metals Cr, Fe and Co too low in energy beside many of their compounds, so one that has been made can seem unstable, most of all where that element is among its competing phases.", "r²SCAN can give a metal moments that are too large, or that the real one lacks, and can choose the wrong order."], "caution": "The crystal's structure or ground state is in some doubt; see the notes after the results.", "structure": {"cell": {"a": 5.899}, "sites": [["Fe", "4a", 0, 0, 0], ["Ni", "4c", 0.25, 0.25, 0.25], ["Ir", "4d", 0.75, 0.75, 0.75], ["Ga", "4b", 0.5, 0.5, 0.5]], "relaxed_in": "r²SCAN", "starting_structure": "a calculated one from the Alexandria database"}, "values": {"band_gap_eV": 0.0}, "ground_state": {"method": "r²SCAN", "program": "dft", "energy_above_hull_meV_per_atom": 32, "band_gap_eV": 0.0, "band_gap_with_spin_orbit_eV": 0.0, "magnetic_order": "ferromagnetic"}, "notes_on_the_results": {"notes": ["Neither spin has a gap at the Fermi level in HSE06.", "The remaining notes are on the crystal's structure and ground state.", "The search of magnetic orders also led to another form, with space group I-4m2 and 12.84 Å³ per atom, which is 9 meV per atom lower, and which the energy above the hull doesn't count."]}, "run_times": {"this_property": ["HSE06 single point with band energies (4 atoms, 7×7×7 k-mesh, bands at 7 k-points, spin-polarised): 33 s on 16 vCPUs (Intel Xeon).", "HSE06 single point (4 atoms, 7×7×7 k-mesh, spin-polarised): 30 s on 16 vCPUs (Intel Xeon).", "Together these used 17 vCPU-minutes."]}}